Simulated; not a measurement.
{"formula": "SrLa3Ge8", "space_group": "P-4m2", "property": "optical response and colour of a metal", "method": {"name": "r²SCAN", "program": "dft", "known_error": "In our tests on 21 metals, its reflectance near 633 nm missed the measured one by 4 percentage points in the median, but by 19 to 28 in copper, TiN and AuAl₂, and in an earlier test by 38 in VN."}, "notes": ["The spectrum is that of independent particles, without local fields or spin–orbit coupling. The free electrons' damping isn't calculated, but taken as 0.1 eV. The transitions between bands are smeared by 0.1 eV, and their lifetimes, which would smooth peaks and dips, are left out.", "A reflectance is a flat surface's at normal incidence, and the colour is that of its mirror reflection in daylight. They and ε are means over polarisations. The film is free-standing and has that mean ε, and the sunlight is AM1.5G. The sphere is far smaller than the wavelength, and a value for a range is a mean over photon energy.", "r²SCAN misplaces the f levels of La, so the transitions from or to them are unreliable.", "The lowest plasmon is taken as the first energy at which ε₁ rises through zero with an ε₂ under 2, or under 5 if that zero is sharp. The strongest peak of energy loss can lie far higher. Over 8 eV ε₁ often grazes zero, so the plasmon can be many eV wide, and another zero could have counted. Its energy hasn't been tested against measurement."], "values": {"unscreened_plasma_energy_of_free_electrons_eV": 3.4, "least_unscreened_plasma_energy_over_polarisations_eV": 3.22, "polarisation_of_plasmon_and_onset": "along c", "lowest_plasmon_eV": 13.68, "interband_onset_eV": null, "reflectance_percent": {"450 nm": 48, "550 nm": 51, "633 nm": 58, "650 nm": 58}, "permittivity_at_633_nm": {"ε1": -5.8, "ε2": 17}, "interband_ε2": {"0.5 eV": 42, "0.75 eV": 62, "1 eV": 45, "1.25 eV": 36, "1.5 eV": 26, "2 eV": 16, "3 eV": 14, "5 eV": 8.7}, "plasmonic_quality_−ε1/ε2_at_633_nm": 0.34, "colour_CIELAB": {"L*": 77, "a*": 4, "b*": 4, "C*": 6}, "sunlight_absorbed_by_an_opaque_piece_percent": 41, "daylight_through_a_10_nm_film_percent": 29, "width_of_hyperbolic_range_eV": 0.0, "absorption_of_a_small_sphere_in_water_um2_per_um3": {"400 to 700 nm": 17, "700 to 1350 nm": 5.0}, "mean_interband_ε2_from_800_to_2500_nm": 43}, "structure": {"cell": {"a": 4.425, "c": 14.985}, "sites": [["Sr", "1a", 0, 0, 0], ["La", "1c", 0.5, 0.5, 0.5], ["La", "2g", 0, 0.5, 0.2516], ["Ge", "2e", 0, 0, 0.4173], ["Ge", "2f", 0.5, 0.5, 0.0857], ["Ge", "2g", 0, 0.5, 0.6643], ["Ge", "2g", 0, 0.5, 0.8287]], "relaxed_in": "r²SCAN", "starting_structure": "a calculated one, made by putting other elements into a structure from the Materials Project or the Crystallography Open Database and relaxing it with the learned potential PET-OMat"}, "ground_state": {"method": "r²SCAN", "program": "dft", "energy_above_hull_meV_per_atom": 26, "magnetic_order": "none"}, "notes_on_the_results": {"notes": ["The free electrons' plasma energy is 3.40 eV (3.2 across c and 3.7 along c). The plasmon is given for light polarised along c, where the crystal conducts best. That polarisation's ε₁ first rises through zero at 0.50 eV, but with an ε₂ of 67 that is too damped to count as a plasmon. The lowest zero that is sharp, or has little loss, is the plasmon at 13.68 eV.", "Up to 8 eV, the mean ε₂ of the transitions between bands has a local peak of 62 at 0.8 eV. For light polarised along c, the ε₂ of the transitions between bands is already over 1 at 0.3 eV, the lowest energy that is looked at, so no onset is given. A clear window, in which it stays under 1 just above the plasmon, is looked for only where the plasmon lies under 5 eV.", "At 633 nm, by axis, ε is −0.98 + 16i across c and −16 + 20i along c. Depending on the polarisation, it reflects 51% across c and 71% along c, a contrast of 20 points.", "The absorption of a small sphere of it in water has no strong, clear peak between 0.5 and 5 eV, but rises to 61 μm² per μm³ by 5 eV. The sphere's plasmon needs ε₁ near −3.5 and a small ε₂.", "From 2.22 eV to 3.30 eV, ε₁ is negative for one polarisation and positive for another, and that is the widest of several such stretches. But to count as hyperbolic it has to be larger in size than ε₂ in both, and no such range is 0.05 eV wide. Within that stretch it comes nearest at 2.92 eV, where ε is 1.4 + 13i across c and −3.8 + 17i along c."]}, "run_times": {"this_property": ["r²SCAN single point with independent-particle optics (12 atoms, 196 k-points, 98-point k-mesh for the optics, 203 bands, k·p interpolation between the k-points): 2.6 min on 4 vCPUs (AMD EPYC)."]}}